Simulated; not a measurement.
{"formula": "BaBi6O4(PO4)4", "space_group": "P-1", "property": "surface energy and band edges", "of": {"face": "(0 1 0)", "termination": "half a plane of O, with half a plane of O at 0.88 Å, P at 1.50 Å, half a plane of O at 1.71 Å and O at 1.96 Å beneath it as cut"}, "method": {"name": "r²SCAN on a slab, with HSE06 for the band edges that are marked so", "program": "dft", "known_error": "In our tests on ten faces, ionisation energies were on average 0.4 eV off in HSE06 and 0.8 in r²SCAN, and up to 1.1 and 1.7 too low (MgO), and seven faces' affinities 0.3 and 0.4 eV off on average, and up to 0.9 and 1.2; the surface energy is untested."}, "notes": ["The band edges are the crystal's own, and leave out the face's states in the gap.", "The cut isn't flat, but goes round some atoms.", "The cut breaks 6.1 Bi–O (2.28 to 2.35 Å) bonds per nm², besides 6.1 Bi–O (2.74 to 2.78 Å) contacts, for the two new faces together.", "The slab is bare and stoichiometric. A learned potential (PET-OMat) chose its cut and starting positions, from which r²SCAN relaxed it, with its middle held. A reconstruction may have been missed.", "The remaining notes are on the crystal's structure and ground state.", "With spin–orbit coupling a gap in r²SCAN is usually too narrow, so it needn't be nearer the real one than the gap without."], "caution": "Some of these results are doubtful; see the notes after them.", "values": {"surface_energy_J_per_m2": 0.82, "ionisation_energy_eV": 8.83, "electron_affinity_eV": 4.74, "ionisation_energy_hse06_eV": 9.47, "electron_affinity_hse06_eV": 4.59, "gap_at_face_eV": 3.09, "filled_surface_states_above_valence_top_eV": 1.0, "tensile_surface_stress_averaged_over_directions_N_per_m": 0.6, "outer_atoms_move_out_from_slab_middle_A": {"O": -0.37}}, "structure": {"cell": {"a": 7.075, "b": 7.676, "c": 9.205, "alpha": 107.59, "beta": 92.55, "gamma": 111.82}, "sites": [["Ba", "1a", 0, 0, 0], ["Bi", "2i", 0.2011, 0.6923, 0.6705], ["Bi", "2i", 0.3268, 0.1181, 0.5082], ["Bi", "2i", 0.4378, 0.7902, 0.0833], ["P", "2i", 0.0441, 0.2714, 0.7541], ["P", "2i", 0.3533, 0.408, 0.2632], ["O", "2i", 0.041, 0.7796, 0.4182], ["O", "2i", 0.1332, 0.8209, 0.1644], ["O", "2i", 0.1386, 0.2836, 0.2879], ["O", "2i", 0.1507, 0.5006, 0.8328], ["O", "2i", 0.1985, 0.1718, 0.7582], ["O", "2i", 0.3304, 0.902, 0.8994], ["O", "2i", 0.3634, 0.3384, 0.0897], ["O", "2i", 0.3925, 0.6314, 0.3204], ["O", "2i", 0.4411, 0.9676, 0.6326], ["O", "2i", 0.4828, 0.6243, 0.6434]], "relaxed_in": "r²SCAN", "starting_structure": "a measured one from the Crystallography Open Database", "slab": {"atoms": 93, "thickness_A": 20.1, "surface_cell": {"a": 7.08, "b": 9.2, "gamma": 87.5}}}, "ground_state": {"method": "r²SCAN", "program": "dft", "energy_above_hull_meV_per_atom": 0, "magnetic_order": "none"}, "notes_on_the_results": {"notes": ["The surface energy isn't converged with thickness: a thinner slab gives 0.89 J/m².", "The gap at the face isn't converged with thickness: a thinner slab's is at most 2.67 eV.", "The surface stress isn't converged with thickness: a thinner slab gives 1.0 N/m.", "The values leave out spin–orbit coupling, which takes the crystal's gap from 4.09 to 3.56 eV, and can move both band edges.", "The remaining notes are on the crystal's structure and ground state.", "Without spin–orbit coupling, a wide gap in r²SCAN of an oxide of Bi is typically within about 10% of the measured edge of absorption."]}, "run_times": {"this_property": ["The learned potential PET-OMat, first guess at the structure, which DFT may not use (31 atoms): 12 s on 4 vCPUs (AMD EPYC).", "The learned potential PET-OMat, screening and relaxations of candidate slabs, 4 runs: from 5.2 min (at most 128 atoms, 1 face) to 34 min (at most 128 atoms, 16 faces) on 16 vCPUs (AMD EPYC), summing to 62 min.", "r²SCAN relaxation in a fixed cell, 6 runs (cell with vacuum): from 45 s (62 atoms, 4 k-points, 8 steps) to 81 s (93 atoms, 6 k-points, 10 steps) on 16 vCPUs, summing to 6.2 min.", "r²SCAN single point, 12 runs: from 9 s (31 atoms, 36 k-points) to 53 s (93 atoms, 9 k-points, cell with vacuum) on 16 vCPUs (AMD EPYC), summing to 4.8 min.", "r²SCAN single point with band energies, 3 runs (93 atoms, 9 k-points, cell with vacuum): from 78 s (bands at 20 k-points) to 91 s (bands at 17 k-points) on 16 vCPUs (AMD EPYC), summing to 4.2 min.", "r²SCAN single point with band energies, 2 runs (31 atoms, 18 k-points, bands at 1 k-point): 20 s each on 4 vCPUs (AMD EPYC).", "HSE06 single point with band energies (31 atoms, 18 k-points, bands at 3 k-points): 34 s on 16 vCPUs (AMD EPYC).", "HSE06 single point, 3 runs (62 atoms, 4 k-points, cell with vacuum): 65 to 88 s each on 16 vCPUs (AMD EPYC), summing to 4.0 min.", "Together these used 22 vCPU-hours.", "These runs were for 3 cuts of its faces together."]}}